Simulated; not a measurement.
{"formula": "LuScO2", "space_group": "R-3m", "property": "electric field gradients and quadrupole couplings", "method": {"name": "r²SCAN", "program": "dft", "known_error": "In our tests on 74 crystals, 83 quadrupole couplings of various elements lay typically 10% from the measured ones, and within 25% four times in five, though small ones can be far off."}, "notes": ["The gradients are for atoms at rest. Vzz is the tensor's principal value of largest size. A coupling is the size of eQVzz/h, for the isotope's tabulated quadrupole moment Q (Stone, IAEA, INDC(NDS)-0833, 2021).", "Spin–orbit coupling is left out, which can move the gradients at and beside Lu. In our tests it moved some heavy elements' by next to nothing, and Bi's in Bi₂Se₃ by over half."], "caution": "Some of these results are doubtful; see the notes after them.", "values": {"sites": {"Lu": {"Vzz_1e21_V_per_m2": 22.1, "asymmetry": 0.0, "isotope": "175Lu", "quadrupole_coupling_size_MHz": 1863, "highest_NQR_line_MHz": 399}, "Sc": {"Vzz_1e21_V_per_m2": -14.0, "asymmetry": 0.0, "Vzz_axis": "along c (towards a neighbouring O)", "isotope": "45Sc", "quadrupole_coupling_size_MHz": 74.3, "highest_NQR_line_MHz": 15.9}, "O": {"Vzz_1e21_V_per_m2": -1.96, "asymmetry": 0.0, "isotope": "17O", "quadrupole_coupling_size_MHz": 1.21, "highest_NQR_line_MHz": 0.363}}}, "structure": {"cell": {"a": 3.466, "c": 18.294}, "sites": [["Lu", "3a", 0, 0, 0], ["Sc", "3b", 0, 0, 0.5], ["O", "6c", 0, 0, 0.3894]], "relaxed_in": "r²SCAN", "starting_structure": "a calculated one from the Alexandria database"}, "ground_state": {"method": "r²SCAN", "program": "dft", "energy_above_hull_meV_per_atom": 79, "magnetic_order": "none"}, "notes_on_the_results": {"notes": ["At Lu and O, a coarser mesh of k-points may change the gradient by up to a quarter, or by 0.04 × 10²¹ V/m² where it is small.", "The remaining notes are on the crystal's structure and ground state.", "The ground state's bands, in r²SCAN, touch or overlap only slightly, and that functional can close a real gap."]}, "run_times": {"this_property": ["r²SCAN single point with electric field gradients (4 atoms, 16,384 k-points): 24 s on 16 vCPUs (AMD EPYC).", "r²SCAN single point with electric field gradients (4 atoms, 6,912 k-points): 30 s on 4 vCPUs (AMD EPYC).", "Together these used 8.4 vCPU-minutes."]}}